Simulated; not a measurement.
{"formula": "YV6Ge6", "space_group": "P6/mmm", "property": "electron–phonon coupling and superconductivity", "method": {"name": "Harmonic phonons and their coupling to the electrons by linear response in r²SCAN, without spin–orbit coupling, and then the isotropic Eliashberg equations, with an assumed μ* of 0.13, the conventional value (arXiv:cond-mat/9604124), which we take at the phonons' root mean square energy", "program": "dft", "known_error": "In our tests on 39 superconductors it gave 0.3 to 5.5 times the measured transition temperature, and typically 1.3 times, on 20 its λ was typically 1.5 times the value inferred from experiment, and a few metals that hardly superconduct, or don't, got transitions of up to 12 K."}, "notes": ["The mesh of phonons stands for a supercell 16 Å wide. The electrons' smearing of 0.4 eV, with which the phonons were calculated, can hide a weak charge-density wave. For the sums over the Fermi surface, the phonons and their coupling were interpolated onto a much denser mesh.", "A transition temperature of zero means that none was found down to 0.1 K."], "caution": "Some of these results are doubtful; see the notes after them.", "values": {"electron_phonon_coupling_lambda": 0.18, "lambda_by_the_element_that_moves": {"Y": 0.02, "V": 0.08, "Ge": 0.08}, "three_lowest_branches_share_of_lambda_percent": 17, "most_strongly_coupled_share_of_the_zone_that_gives_half_of_lambda_percent": 42, "superconducting_temperature_K": 0.0, "superconducting_temperature_at_other_mu_star_K": {"0.10": 0, "0.16": 0}, "superconducting_temperature_anisotropic_K": 0.0, "sommerfeld_coefficient_with_phonon_enhancement_mJ_per_K2_per_mol_of_formula_units": 10, "states_of_both_spins_at_fermi_level_per_eV_per_atom": 0.28, "plasma_energy_eV": 2.4, "root_mean_square_fermi_speed_1e6_m_per_s": 0.35, "coupling_weighted_logarithmic_mean_phonon_energy_meV": 22, "coupling_weighted_root_mean_square_phonon_energy_meV": 26, "lambda_times_mean_square_phonon_energy_meV2": 130, "phonon_energy_below_which_half_of_lambda_lies_meV": 24, "highest_phonon_energy_meV": 43}, "structure": {"cell": {"a": 5.225, "c": 8.429}, "sites": [["Y", "1a", 0, 0, 0], ["V", "6i", 0.5, 0, 0.2516], ["Ge", "2c", "1/3", "2/3", 0], ["Ge", "2d", "1/3", "2/3", 0.5], ["Ge", "2e", 0, 0, 0.3406]], "relaxed_in": "r²SCAN", "starting_structure": "a guess, made by putting other elements into another crystal's structure, and relaxing or resizing it with learned potentials"}, "ground_state": {"method": "r²SCAN", "program": "dft", "energy_above_hull_meV_per_atom": 0, "magnetic_order": "none"}, "notes_on_the_results": {"notes": ["With an eighth of the points on the mesh for the Fermi surface, λ comes out 1% lower. The full mesh's density of states is within 3% of the converged one. The phonons' own mesh wasn't refined. At q = (0.5, 0, 0) and q = (0.5, 0, 0.5) in the reciprocal axes of the cell that is given, where a distortion would double the primitive cell, the phonons are merely interpolated, so an instability there could be missed."]}, "run_times": {"this_property": ["r²SCAN single point, 2 runs (13 atoms): 9 s (75 k-points) and 30 s (600 k-points) on 4 vCPUs (Intel Xeon).", "r²SCAN relaxation (13 atoms, 245 k-points, 5 steps): 10 s on 16 vCPUs (Intel Xeon).", "r²SCAN DFPT electron–phonon coupling with its ground state, Boltzmann resistivity and Eliashberg equations (13 atoms, 144 k-points, 18-point q-mesh, 3,888-point fine k- and q-mesh): 15 min on 60 vCPUs (Intel Xeon).", "Together these used 15 vCPU-hours."]}}